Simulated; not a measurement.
{"formula": "FrCuNpSe3", "space_group": "Cmcm", "property": "band gap", "method": {"name": "HSE06, without phonons or spin–orbit coupling", "program": "dft", "known_error": "We have no test on such magnets, and in our tests on four magnetic dioxides of actinides HSE06 missed the measured gap by 0.3 eV on average."}, "notes": ["HSE06's band edges were sought on its k-mesh, at points where the ground state's bands lie at or near their edges, and where its own levels pointed to a narrower gap. So a place that symmetry doesn't fix is usually taken from those bands, and is only rough.", "Spin–orbit coupling, which is left out, splits a partly filled f shell, and may change this gap markedly.", "Coordinates of k are in the reciprocal axes of the conventional cell.", "The remaining notes are on the crystal's structure and ground state.", "Nearly all the compounds of Fr from which the hull is built are copies of like elements' compounds, so a missing competing phase is likelier than usual.", "A partly filled 5f shell has several states in r²SCAN, and a calculation can end in one that is up to 0.1 eV per atom above the lowest, with another gap and another ranking of the magnetic orders.", "The ground state's moments on neptunium are the spins alone, without the orbital moments that spin–orbit coupling brings. The real moments on neptunium, and their order, may be quite different, or they may vanish.", "r²SCAN puts the filled 5f levels of neptunium too high and the empty ones too low, so the real gap may be much wider than r²SCAN's.", "r²SCAN+rVV10 can choose the wrong magnetic order, or give one to a crystal that really has none."], "structure": {"cell": {"a": 4.129, "b": 16.037, "c": 10.698}, "sites": [["Fr", "4c", 0, 0.2588, 0.25], ["Cu", "4c", 0, 0.5344, 0.25], ["Np", "4a", 0, 0, 0], ["Se", "4c", 0, 0.9469, 0.25], ["Se", "8f", 0, 0.3849, 0.5587]], "relaxed_in": "r²SCAN+rVV10", "starting_structure": "a guess, made by putting other elements into another crystal's structure, with its cell estimated from like compounds, by learned potentials and a fit to DFT's volumes"}, "values": {"band_gap_eV": 1.83, "gap_type": "indirect", "valence_top_at": "Γ", "conduction_bottom_at": "near k = (0.49, 0, 0.5)", "least_direct_gap_eV": 2.01, "least_direct_gap_at": "zone-boundary point k = (0.5, 0.5, 0)", "band_gap_with_spin_orbit_eV": null}, "ground_state": {"method": "r²SCAN+rVV10", "program": "dft", "energy_above_hull_meV_per_atom": 0, "band_gap_eV": 0.9, "band_gap_with_spin_orbit_eV": 0.81, "magnetic_order": "antiferromagnetic"}, "notes_on_the_results": {"notes": ["HSE06 with spin–orbit coupling isn't set up here for magnets. The change that the coupling makes in r²SCAN+rVV10 would leave a gap of 1.74 eV, but what it does to this partly filled shell there needn't hold in HSE06."]}, "run_times": {"this_property": ["HSE06 single point with band energies, 2 runs (12 atoms, 10 k-points, bands at 5 k-points, spin-polarised): 5.1 to 7.0 min each on 32 vCPUs (Intel Xeon).", "PBEsol+U single point, 2 runs (12 atoms, 10 k-points, spin-polarised): 73 to 76 s each on 4 vCPUs (Intel Xeon).", "PBEsol+U search for the lowest filling of the orbitals (12 atoms, 10 k-points, spin-polarised, light settings): 6.8 min on 4 vCPUs (Intel Xeon).", "Together these used 7.0 vCPU-hours."]}}